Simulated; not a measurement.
{"formula": "Pt3In", "space_group": "Pm-3m", "property": "orbital make-up of the electronic states", "method": {"name": "r²SCAN, with Löwdin's projections of the states", "program": "our DFT code", "known_error": "In our tests on 61 crystals, our DFT code and VASP agreed within 0.05 eV on a centre and 1 point on a share nine times in ten, but another choice of orbitals often changes a share by 10 to 60% of itself, and typically moves a centre by 0.1 eV, or by 0.3 for an early metal's d and 0.7 for a metal's p."}, "notes": ["Our DFT code projects the states on free atoms' orbitals, made orthogonal by Löwdin's method, and our own script averages over energy, so counts and shares are approximate.", "A shell's centre is the mean energy of the middle 80% of its filled states, over all its element's atoms, and its marks are the means around their 10% and 90% points. Its count includes its share of the bonds, so a formally empty shell has one too.", "Energies are from the Fermi level, and states are counted down to −12 eV, or −17 for In 5s and In 5p. A shell may have gaps between its marks, so its centre is a mean and needn't be a level. Weight in a distant band can pull a mark far out, and the centre too.", "Densities of states are of both spins, and are converged to about 5%, except beside narrow peaks and in dips. Those at the Fermi level are averaged over about 0.1 eV, so beside a steep edge they take in its tail.", "The rest of the states lies in shells that aren't named, such as most elements' outer s, or in no orbital, as between the atoms. Most metals' empty p shells aren't projected on, so their neighbours' counts and shares take in part of that weight.", "These states are calculated without spin–orbit coupling, which would split In 5p and Pt 5d."], "caution": "The crystal's structure or ground state is in some doubt; see the notes after the results.", "structure": {"cell": {"a": 4.014}, "sites": [["Pt", "3c", 0, 0.5, 0.5], ["In", "1a", 0, 0, 0]], "relaxed_in": "r²SCAN", "starting_structure": "a measured one from the Crystallography Open Database"}, "values": {"filled_shells": {"Pt 5d": {"electrons_per_atom": 9.0, "centre_eV": -3.11, "lower_mark_eV": -5.4, "upper_mark_eV": -1.0}, "In 5s": {"electrons_per_atom": 1.1, "centre_eV": -6.37, "lower_mark_eV": -9.1, "upper_mark_eV": -0.5}, "In 5p": {"electrons_per_atom": 2.0, "centre_eV": -4.71, "lower_mark_eV": -7.6, "upper_mark_eV": -1.6}}, "states_at_the_fermi_level_per_eV_per_atom": 0.78, "mean_states_per_eV_per_atom_in_ranges_from_the_fermi_level": {"−1.5 to 0 eV": 0.98, "−0.3 to 0 eV": 0.83, "0 to 0.3 eV": 0.6, "0 to 1.5 eV": 0.24}, "shares_at_the_fermi_level_percent": {"Pt 5d": 85, "In 5s": 5, "In 5p": 3, "the rest": 7}, "states_at_the_fermi_level_per_eV_per_atom_of_its_element": {"Pt 5d": 0.87, "In 5s": 0.17, "In 5p": 0.1}}, "ground_state": {"method": "r²SCAN", "program": "our DFT code", "energy_above_hull_meV_per_atom": 0, "magnetic_order": "none"}, "notes_on_the_results": {"notes": ["Within 1.5 eV of the Fermi level the density of states, per eV and atom and averaged over about 0.1 eV, is highest (1.65) at −1.40 eV. It stays above half of that from −2.53 to −0.78 eV. Within 1.5 eV of the Fermi level it is lowest (0.053) at +0.70 eV.", "The remaining notes are on the crystal's structure and ground state.", "Learned potentials relaxed some other structures of this formula and put them higher, and DFT didn't calculate them, so one may still be lower."]}, "run_times": {"this_property": ["Our DFT code, r²SCAN single point with density of states (4 atoms, 9×9×9 k-mesh, 16×16×16 k-mesh for the density of states): 14 s on 4 vCPUs (Intel Xeon)."]}}